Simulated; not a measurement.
{"formula": "La5Y3O12", "space_group": "I2_12_12_1", "property": "band gap under pressure", "method": {"name": "r²SCAN, from cells of slightly less and more volume with the shape and atoms relaxed, at 0 K", "program": "dft", "known_error": "In our tests of r²SCAN on nine mostly stiff crystals without moments, the gap's dE/d ln V was on average 1.0 eV from the measured one and its dE/dP 7 meV per GPa, though a soft crystal's error per GPa can be many times that."}, "notes": ["The remaining notes are on the crystal's structure and ground state.", "The gap in r²SCAN is typically 20 to 30% too narrow, by our tests."], "caution": "Some of these results are doubtful; see the notes after them.", "values": {"gap_slope_with_pressure_meV_per_GPa": 0.2, "gap_slope_with_log_volume_eV": -0.03, "least_direct_gap_slope_with_log_volume_eV": -0.59, "hydrostatic_bulk_modulus_GPa": 126}, "structure": {"cell": {"a": 11.066, "b": 11.075, "c": 11.144}, "sites": [["La", "4a", 0.2182, 0, 0.25], ["La", "4a", 0.7222, 0, 0.25], ["La", "4b", 0.25, 0.7813, 0], ["La", "4c", 0, 0.25, 0.2144], ["La", "4c", 0, 0.25, 0.7217], ["Y", "4b", 0.25, 0.2848, 0], ["Y", "8d", 0.0003, 0.0039, 0.9976], ["O", "8d", 0.0932, 0.1317, 0.3735], ["O", "8d", 0.1038, 0.3591, 0.8761], ["O", "8d", 0.126, 0.0945, 0.6355], ["O", "8d", 0.1281, 0.4026, 0.1291], ["O", "8d", 0.1346, 0.3746, 0.5964], ["O", "8d", 0.14, 0.1333, 0.0901]], "relaxed_in": "r²SCAN", "starting_structure": "a guess, made by putting other elements into another crystal's structure, and relaxing or resizing it with learned potentials"}, "ground_state": {"method": "r²SCAN", "program": "dft", "energy_above_hull_meV_per_atom": 28, "band_gap_eV": 3.62, "magnetic_order": "none"}, "notes_on_the_results": {"notes": ["With 2% less and more volume (steps of 0.02 in ln V), and the shape and atoms relaxed, the pressure changes by +2.64 and −2.41 GPa, which is a bulk modulus of 126 GPa. Each 1% of volume changes a by 0.33%, b by 0.35% and c by 0.31%.", "The r²SCAN gap changes by −1 meV when squeezed and by −2 meV when stretched, so dE/d ln V is −0.03 eV and dE/dP is 0.2 meV per GPa. The two sides differ, so that slope is rough.", "The least direct gap changes by +9 meV when squeezed and by −15 meV when stretched, so its dE/d ln V is −0.59 eV and its dE/dP is 4.7 meV per GPa. The two sides differ, so that slope is rough.", "A slope of under 1 eV in the volume is within the method's error, so even its sign is unsure."]}, "run_times": {"this_property": ["r²SCAN relaxation in a fixed cell, 6 runs (40 atoms, 72 k-points): from 62 s (3 steps) to 76 s (4 steps) on 16 vCPUs, summing to 7.1 min.", "r²SCAN single point with band energies, 3 runs (40 atoms, 16 k-points, bands at 36 k-points): 36 to 45 s each on 16 vCPUs (AMD EPYC), summing to 2.1 min.", "Together these used 2.4 vCPU-hours."]}}